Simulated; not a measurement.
{"formula": "ErPdSb", "space_group": "F-43m", "property": "Seebeck coefficient against doping and temperature", "of": {"carriers": "holes"}, "method": {"name": "Boltzmann equation at a constant relaxation time, on r²SCAN's bands with spin–orbit coupling", "program": "VASP 6.6.1 and BoltzTraP2 26.3.1", "known_error": "In our tests on 18 doped crystals with gaps under 1 eV in r²SCAN, it missed 76 measured coefficients by 24 μV/K in the median, and nine in ten by under 100."}, "notes": ["The bands are VASP's, with its own PAW files, since our DFT code can't give spin–orbit coupling with the PAW files that we made to hold 4f in the core. So their gap without the coupling can differ from the ground state's.", "BoltzTraP2 interpolated the bands from 161 k-points that symmetry leaves distinct, and misses further points near the edges by about 1 meV.", "In an intermetallic compound of a transition metal, HSE06 can make the gap far too wide.", "The undoped values hang on the gap, and the coefficient above all on the assumption that electrons and holes have the same relaxation time.", "Each mass is that of one parabolic band with as many holes and the same conductivity or Seebeck coefficient. Those are of the holes alone, and count the undoped crystal's own among them.", "While one sign of carrier conducts, the coefficient depends on how the relaxation time changes with energy, and not on its length. The second set of values has scattering in proportion to the density of states, which in doped crystals missed measurements by more, nearly always falling short, and sometimes had the wrong sign.", "Doping only moves the Fermi level in the static crystal's bands, which is crude at 10²¹ per cm³. Phonon drag and polarons are left out, and whether the crystal can be so doped or so heated isn't calculated.", "The remaining notes are on the crystal's structure and ground state.", "Er is calculated as trivalent, with its 4f electrons held in the core, so their moment and levels are left out. Its PAW file is pslibrary's, regenerated with an added f projector that was set by agreement with VASP.", "The ground state's values with spin–orbit coupling are our DFT code's without it, plus the changes that VASP finds in r²SCAN, since our DFT code can't add it with our PAW files that hold 4f electrons in the core."], "caution": "Some of these results are doubtful; see the notes after them.", "structure": {"cell": {"a": 6.518}, "sites": [["Er", "4a", 0, 0, 0], ["Pd", "4c", 0.25, 0.25, 0.25], ["Sb", "4b", 0.5, 0.5, 0.5]], "relaxed_in": "r²SCAN", "starting_structure": "a calculated one from the Materials Project"}, "values": {"net_doping_per_cm3": [1e+18, 1e+19, 1e+20, 1e+21], "seebeck_coefficient_microvolt_per_K": {"300 K": [305, 188, 66, null], "600 K": [55, 152, 126, null], "900 K": [24, 58, 152, null]}, "seebeck_coefficient_with_scattering_by_density_of_states_microvolt_per_K": {"300 K": [294, 131, 29, null], "600 K": [194, 176, 67, null], "900 K": [144, 143, 98, null]}, "conductivity_over_relaxation_time_1e18_per_ohm_m_s": {"300 K": [0.14, 1.1, 9.7, null], "600 K": [1.3, 1.7, 9.4, null], "900 K": [4.3, 4.5, 9.6, null]}, "undoped_seebeck_coefficient_microvolt_per_K": {"300 K": 112, "600 K": 40, "900 K": 20}, "undoped_seebeck_coefficient_with_scattering_by_density_of_states_microvolt_per_K": {"300 K": 355, "600 K": 195, "900 K": 144}, "undoped_conductivity_over_relaxation_time_1e18_per_ohm_m_s": {"300 K": 0.067, "600 K": 1.3, "900 K": 4.3}, "undoped_carriers_of_each_sign_per_cm3": {"300 K": 3.9e+17, "600 K": 8.1e+18, "900 K": 2.9e+19}, "fermi_level_below_the_valence_band_top_eV": {"300 K": [-0.04, 0.03, 0.17, null], "600 K": [-0.04, -0.01, 0.15, null], "900 K": [-0.01, 0.0, 0.12, null]}, "conductivity_mass_in_electron_masses": {"300 K": [0.24, 0.25, 0.29, null], "600 K": [0.27, 0.27, 0.3, null], "900 K": [0.3, 0.3, 0.32, null]}, "seebeck_mass_in_electron_masses": {"300 K": [0.39, 0.4, 0.49, null], "600 K": [0.45, 0.46, 0.53, null], "900 K": [0.52, 0.53, 0.56, null]}, "highest_power_factor_over_relaxation_time_1e10_W_per_m_K2_s": {"300 K": 4.6, "600 K": 16, "900 K": 32}, "doping_at_that_power_factor_per_cm3": {"300 K": 3e+19, "600 K": 3e+20, "900 K": 4e+20}, "seebeck_coefficient_at_that_power_factor_microvolt_per_K": {"300 K": 114, "600 K": 83, "900 K": 101}, "with_a_coefficient_of_at_least_100_microvolt_per_K": {"highest_power_factor_over_relaxation_time_1e10_W_per_m_K2_s": {"600 K": 16}, "doping_at_that_power_factor_per_cm3": {"600 K": 2e+20}, "seebeck_coefficient_at_that_power_factor_microvolt_per_K": {"600 K": 100}}, "gap_of_these_bands_eV": 0.21}, "ground_state": {"method": "r²SCAN", "program": "our DFT code", "energy_above_hull_meV_per_atom": 0, "magnetic_order_without_4f_moments": "none"}, "notes_on_the_results": {"notes": ["The undoped crystal's own electrons and holes change the coefficient by 10 μV/K or more up to 10¹⁸ per cm³ at 300 K, up to 10¹⁹ at 600 K and up to 10²⁰ at 900 K, and the second set's often at heavier doping and lower temperature too. Those values hang on the gap, and on giving electrons and holes the same relaxation time. In our DFT code and without spin–orbit coupling, HSE06 gives these bands a gap of 0.43 eV.", "The bands have a gap of 0.21 eV, against a gap of 0.28 eV without spin–orbit coupling. The 4f electrons of Er are held in the core. That leaves out their moments, which would scatter the carriers, and their levels, which may lie in the gap and trap them.", "Within 0.3 eV of their top, the valence bands have maxima at Γ (one valley, shared by 2 bands) and at Γ (one valley, 0.24 eV lower).", "A null Seebeck coefficient at one doping is where the Fermi level would lie over 0.5 eV beyond the gap, which wasn't calculated.", "The highest power factor is sought among the dopings of 10¹⁷ to 10²¹ per cm³ that give the coefficient the carriers' own sign, and leave the Fermi level within 0.5 eV of the gap. At 600 K its coefficient is under 100 μV/K in size, so the carriers' own conduction of heat would leave a poor thermoelectric.", "The remaining notes are on the crystal's structure and ground state.", "Without spin–orbit coupling, a narrow gap in r²SCAN of a compound of Sb, Te, Hg or Tl can be too wide as well as too narrow."]}, "run_times": {"this_property": ["VASP, r²SCAN single point, 2 runs (3 atoms): 18 s (4×4×4 k-mesh, light settings) and 43 s (7×7×7 k-mesh) on 4 vCPUs.", "VASP, r²SCAN single point with band energies (3 atoms, 7×7×7 k-mesh, bands at 135 k-points): 3.1 min on 4 vCPUs (AMD EPYC).", "VASP, r²SCAN+SOC single point with band energies, 4 runs (3 atoms, 7×7×7 k-mesh): from 6.4 min (bands at 29 k-points) to 12 min (bands at 79 k-points) on 4 vCPUs, summing to 36 min.", "BoltzTraP2, band interpolation and Boltzmann transport (3 atoms, 14 bands, 161 irreducible k-points): 17 s on 4 vCPUs (AMD EPYC).", "BoltzTraP2, band interpolation and search for valleys (3 atoms, 14 bands, 161 irreducible k-points): 19 s on 4 vCPUs (AMD EPYC).", "Together these used 2.7 vCPU-hours."]}}